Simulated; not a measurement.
{"formula": "Ag3Hg2In3Te8", "space_group": "P-4", "property": "Seebeck coefficient against doping and temperature", "of": {"carriers": "electrons"}, "method": {"name": "Boltzmann equation at a constant relaxation time, on HSE06's bands with spin–orbit coupling, as our own script fitted them to its levels and r²SCAN's", "program": "The DFT code and BoltzTraP2 26.3.1", "known_error": "In our tests on five undoped semimetals at 300 K, it had the wrong sign in two, and missed the measured coefficients by 8 to 79 μV/K, while it gave another, Fe₂VAl, a false gap of about 1 eV. In later tests with the DFT code on ScAs and WSi₂, whose bands overlap by over 1 eV, it had the right signs, and missed their small coefficients by up to 7 μV/K. In our tests on 16 doped crystals with gaps under 1 eV in r²SCAN, it missed 66 measured coefficients by 20 μV/K in the median, and nine in ten by under 70. Our checks add no k-points between the lines that a note describes, so a value can occasionally be off by several times what they show, above all where many bands cross near an edge, as in a supercell."}, "notes": ["Each mass is that of one parabolic band with as many electrons and the same conductivity or Seebeck coefficient. Those are of the electrons alone, and count the undoped crystal's own among them.", "The values without an axis are for grains of all orientations side by side.", "While one sign of carrier conducts, the coefficient depends on how the relaxation time changes with energy, and not on its length. The second set of values has scattering in proportion to the density of states, which in doped crystals missed measurements by more, nearly always falling short, and sometimes had the wrong sign.", "Doping only moves the Fermi level in the static crystal's bands, which is crude at 10²¹ per cm³. Phonon drag and polarons are left out, and whether the crystal can be so doped or so heated isn't calculated.", "The remaining notes are on the crystal's structure and ground state.", "The ground state's band edges weren't searched for again with spin–orbit coupling, so its gap with that may be too wide. The ground state's two gaps alone don't show whether spin–orbit coupling has inverted the bands.", "r²SCAN+rVV10 puts Cu's and Ag's filled d levels too high, so such a compound's gap is typically 0.6 to 1.1 eV too narrow, and can close.", "With spin–orbit coupling a gap in r²SCAN+rVV10 is usually too narrow, unless the bands are inverted, so it needn't be nearer the real one than the gap without."], "caution": "Some of these results are doubtful; see the notes after them.", "values": {"net_doping_per_cm3": [1e+18, 1e+19, 1e+20, 1e+21], "seebeck_coefficient_microvolt_per_K": {"300 K": [-145, -48, null, null], "600 K": [-234, -95, null, null], "900 K": [-248, -143, null, null]}, "seebeck_coefficient_with_scattering_by_density_of_states_microvolt_per_K": {"300 K": [-91, -11, null, null], "600 K": [-164, -31, null, null], "900 K": [-199, -58, null, null]}, "seebeck_coefficient_by_axis_microvolt_per_K": {"a": {"300 K": [-145, -48, null, null], "600 K": [-234, -96, null, null], "900 K": [-248, -144, null, null]}, "c": {"300 K": [-145, -48, null, null], "600 K": [-233, -95, null, null], "900 K": [-248, -142, null, null]}}, "conductivity_over_relaxation_time_1e18_per_ohm_m_s": {"300 K": [0.41, 2.8, null, null], "600 K": [0.35, 2.6, null, null], "900 K": [0.38, 2.4, null, null]}, "conductivity_over_relaxation_time_by_axis_1e18_per_ohm_m_s": {"a": {"300 K": [0.4, 2.8, null, null], "600 K": [0.35, 2.6, null, null], "900 K": [0.38, 2.4, null, null]}, "c": {"300 K": [0.41, 2.8, null, null], "600 K": [0.35, 2.6, null, null], "900 K": [0.38, 2.4, null, null]}}, "undoped_seebeck_coefficient_microvolt_per_K": {"300 K": -617, "600 K": -301, "900 K": -198}, "undoped_seebeck_coefficient_with_scattering_by_density_of_states_microvolt_per_K": {"300 K": -799, "600 K": -391, "900 K": -257}, "undoped_seebeck_coefficient_by_axis_microvolt_per_K": {"a": {"300 K": -624, "600 K": -301, "900 K": -197}, "c": {"300 K": -604, "600 K": -301, "900 K": -200}}, "undoped_conductivity_over_relaxation_time_1e18_per_ohm_m_s": {"300 K": 8.5e-05, "600 K": 0.025, "900 K": 0.21}, "undoped_conductivity_over_relaxation_time_by_axis_1e18_per_ohm_m_s": {"a": {"300 K": 8.4e-05, "600 K": 0.025, "900 K": 0.21}, "c": {"300 K": 8.7e-05, "600 K": 0.025, "900 K": 0.21}}, "undoped_carriers_of_each_sign_per_cm3": {"300 K": 170000000000000.0, "600 K": 5.9e+16, "900 K": 5.9e+17}, "fermi_level_above_the_conduction_band_bottom_eV": {"300 K": [0.05, 0.22, null, null], "600 K": [0.01, 0.2, null, null], "900 K": [-0.04, 0.17, null, null]}, "conductivity_mass_in_electron_masses": {"300 K": [0.069, 0.1, null, null], "600 K": [0.081, 0.11, null, null], "900 K": [0.097, 0.12, null, null]}, "seebeck_mass_in_electron_masses": {"300 K": [0.058, 0.075, null, null], "600 K": [0.065, 0.079, null, null], "900 K": [0.075, 0.089, null, null]}, "highest_power_factor_over_relaxation_time_1e10_W_per_m_K2_s": {"300 K": 0.93, "600 K": 3.7, "900 K": 8.3}, "doping_at_that_power_factor_per_cm3": {"300 K": 6e+19, "600 K": 7e+19, "900 K": 8e+19}, "seebeck_coefficient_at_that_power_factor_microvolt_per_K": {"300 K": -31, "600 K": -60, "900 K": -86}, "with_a_coefficient_of_at_least_100_microvolt_per_K": {"highest_power_factor_over_relaxation_time_1e10_W_per_m_K2_s": {"300 K": 0.86, "600 K": 2.4, "900 K": 6.0}, "doping_at_that_power_factor_per_cm3": {"300 K": 1e+18, "600 K": 5e+18, "900 K": 3e+19}, "seebeck_coefficient_at_that_power_factor_microvolt_per_K": {"300 K": -133, "600 K": -128, "900 K": -100}}, "gap_of_these_bands_eV": 0.48}, "structure": {"cell": {"a": 6.488, "c": 12.83}, "sites": [["Ag", "1a", 0, 0, 0], ["Ag", "2g", 0, 0.5, 0.2454], ["Hg", "1b", 0, 0, 0.5], ["Hg", "1d", 0.5, 0.5, 0.5], ["In", "1c", 0.5, 0.5, 0], ["In", "2g", 0, 0.5, 0.7504], ["Te", "4h", 0.2463, 0.2478, 0.1237], ["Te", "4h", 0.2452, 0.747, 0.3711]], "relaxed_in": "r²SCAN+rVV10", "starting_structure": "a calculated one from the Materials Project"}, "ground_state": {"method": "r²SCAN+rVV10", "program": "dft", "energy_above_hull_meV_per_atom": 3, "magnetic_order": "none"}, "notes_on_the_results": {"notes": ["The bands are r²SCAN's, corrected by a fit to HSE06's own levels at 34 k-points. Near the edges the fit misses a point that is left out of it by about 8 meV, on average.", "The bands have a gap of 0.48 eV, against a gap of 0.10 eV in r²SCAN with spin–orbit coupling.", "The sums count the calculated bands' states within 1.2 eV of the band edges, with BoltzTraP2's limit on the Fermi function's argument (fd._FD_XMAX) set to 60. For the second set, our script finds the mean squared velocity at each energy in bins of 0.005 meV, on up to eight randomly shifted k-meshes.", "BoltzTraP2 interpolated the bands from 423 k-points that symmetry leaves distinct, and misses further points near the edges by about 1 meV. The crystal's lattice planes lie up to 12.8 Å apart, so each k-point near a band edge was put on a line of 16 across the zone, at right angles to those planes. As a check, the sums were repeated with lines of half as many, and with a Fourier series that is smoother from one line to the next, each time with other random shifts. That changes the given tables of Seebeck coefficients and conductivities by 3% or less, with a coefficient's size taken as at least 86 μV/K and at most 500.", "The undoped crystal's own electrons and holes change the coefficient by 10 μV/K or more up to 10¹⁸ per cm³ at 900 K, and the second set's often at heavier doping and lower temperature too. Those values hang on the gap, and on giving electrons and holes the same relaxation time.", "The undoped values hang on the gap, and the coefficient above all on the assumption that electrons and holes have the same relaxation time. At 300 and 600 K they hold only for a perfect crystal, since a real one's defects can outnumber so few carriers.", "A null Seebeck coefficient at one doping is where the Fermi level would lie over 0.5 eV beyond the gap, which wasn't calculated.", "The highest power factor is sought among the dopings of 10¹⁷ to 10²¹ per cm³ that give the coefficient the carriers' own sign, and leave the Fermi level within 0.5 eV of the gap. At 300, 600 and 900 K it is still rising at one of those limits. At 300, 600 and 900 K its coefficient is under 100 μV/K in size, so the carriers' own conduction of heat would leave a poor thermoelectric."]}, "run_times": {"this_property": ["r²SCAN single point, 2 runs (16 atoms): 17 s (16 k-points) and 35 s (64 k-points) on 4 vCPUs (Intel Xeon).", "r²SCAN single point with band energies, 3 runs (16 atoms, 64 k-points): from 25 s (bands at 3 k-points) to 2.4 min (bands at 54 k-points) on 4 vCPUs (Intel Xeon), summing to 3.8 min.", "r²SCAN+SOC single point with band energies, 7 runs (16 atoms, 75 k-points): from 35 s (bands at 4 k-points) to 90 s (bands at 45 k-points) on 16 vCPUs (AMD EPYC), summing to 7.4 min.", "Gaussian-process model of a hybrid's correction to the bands, 3 runs: 2 s each on 4 vCPUs (AMD EPYC), summing to 6 s.", "HSE06+SOC single point with band energies, 5 runs (16 atoms, 8 k-points, bands at 6 k-points, light settings): 2.4 to 3.5 min each on 32 vCPUs (AMD EPYC), summing to 15 min.", "r²SCAN+SOC single point with band energies, 6 runs (16 atoms, 75 k-points, bands at 52 k-points): 3.7 to 8.4 min each on 16 vCPUs (Intel Xeon), summing to 31 min.", "BoltzTraP2, band interpolation and Boltzmann transport, 3 runs (16 atoms, 16 bands): from 13 s (423 irreducible k-points) to 20 s (253 irreducible k-points) on 4 vCPUs (Intel Xeon), summing to 51 s.", "Together these used 18 vCPU-hours."]}}